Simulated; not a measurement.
{"material": "A free film of monoclinic (P2₁/c) HfO2 with (001) faces, 6 layers of cations thick, in a 2×1 cell, at its crystal's own lattice, bare, doped with 1 × (1 Ta for Hf and 1 N for O) in the cell", "series": ["A free film of HfO2, 6 layers of cations thick, with 4 in each, at its crystal's own lattice, doped with 1 × (1 Ta for Hf and 1 N for O) in the cell. What changes is the phase and its face.", "A free film of monoclinic (P2₁/c) HfO2 with (001) faces, 6 layers of cations thick, in a 2×1 cell, at its crystal's own lattice, bare, doped with 1 × (a dopant's neutral group) in the cell. What changes is the dopant.", "A free film of a compound in the phase monoclinic (P2₁/c) with (001) faces, 6 layers of cations thick, in a 2×1 cell, at its crystal's own lattice, bare, doped with 1 × (1 Ta for the host's cation and 1 N for O) in the cell. What changes is the compound."], "method": "Plane-wave PAW DFT in VASP 6.6.1, with static nuclei and a 600 eV cutoff, on a neutral periodic film of Hf23TaO47N with 14 Å of vacuum and a dipole correction. It was cut from the crystal's r²SCAN+rVV10 structure (indexed on a cell of 5.087, 5.183 and 5.249 Å at 90.0°, 99.3° and 90.0°), with a face of 10.174 × 5.183 Å at 90.0°. Energies are on a 1×2 k-mesh that is shifted off Γ. Levels are on a 1×2 one with Γ, which can miss a band's edge, and so are HSE06's energies, as differences from r²SCAN+rVV10's. One-shot HSE06 is HSE06's energy and levels on r²SCAN+rVV10's orbitals, without self-consistency. There is no vibrational energy, substrate or electrode. The cell has 24 cation sites, 4 in each layer, so the dopants aren't dilute. At each depth the learned potential PET-MAD, with an electrostatic term of ours, searched their sites and surroundings, from the undoped film's r²SCAN+rVV10 structure. The dopants stay in the named layers of cations, or for an anion beside them, and anything that only balances their charge may lie about a layer further. The middle is only 2 layers under a face's, so it isn't the bulk. It is both central layers, which dopants may share, so the sign of the vacuum's step there can depend on which the search took. r²SCAN+rVV10 relaxed the lowest few, with every atom free and steps from PET-MAD, and the other functionals' values are single points on the lowest that keeps the phase, or failing that the lowest. For the solution energy the undoped film takes up 1 cation of monoclinic TaON and gives off 1 cation of monoclinic HfO2. By our own mark, a doped film keeps its phase if the bonds of the half of its cations that lie furthest from the dopants are, as vectors, within 0.16 Å of the undoped film's on average.", "known_errors": ["r²SCAN+rVV10's segregation energies, against 4 estimated from annealed surfaces (Y in ZrO2 and Al2O3, Ca in MgO and Mg in Al2O3): 143% off on average (our mark is 50%), and 3 are too large in size; 4 of 4 have the right sign. This missed our marks. Their trends across dopants, and the solution energies, are unchecked.", "The crystals' ionisation energies in HSE06, one-shot or self-consistent, against 9 from photoemission on oxides and GaN: 7% off on average (our mark is 10%), and 3 are too large in size; the changes between them are 71% off (mark 50%), and 24 of 27 go the right way. This missed our marks.", "A search with twice the effort, from another seed, found a lower form, by over 0.05 eV a cell, in 3 of 35 of the dopants' depths that keep their phase. The largest gain was 1.05 eV a cell, or 70% of their mean solution energy.", "In PBEsol, Quantum ESPRESSO's energies for each area differ from VASP's by 1.1% on average, in 82 of our bare films.", "On average over the 348 of our bare HfO2 films that had both, one-shot HSE06 differs from self-consistent HSE06 by 0.3% in the energy for each area, +0.05 eV (+0.6%) in the ionisation energy and +0.13 eV (+2.5%) in the gap.", "Another code, our DFT code, with its own PAW files, puts the polar, antipolar and tetragonal crystals' r²SCAN+rVV10 energies over the monoclinic's within 2.1 meV per cation of VASP's, and within 3.5%.", "A dopant's own empty level may be further off. One-shot gaps are wider than self-consistent ones by 10% in TiO2, 32% in CeO2, and within 5% of them in our other compounds that had both.", "A doped film often has several nearly tied forms, and which is lowest can change the vacuum's step by 1 eV, or as much as its whole size."], "thickness_at_the_crystal's_density_nm": 1.55, "segregation_energy_eV_per_Ta": {"about": "The film's energy with the dopants there, over that with them in its middle.", "in the top layer": {"r²SCAN+rVV10": -0.651, "r²SCAN": -0.656, "PBEsol": -0.626, "LDA": -0.643, "one-shot HSE06": -0.67, "methods_agree_on_the_sign": "yes"}, "in the second layer": {"r²SCAN+rVV10": -0.115, "r²SCAN": -0.121, "PBEsol": -0.105, "LDA": -0.102, "one-shot HSE06": -0.13, "methods_agree_on_the_sign": "yes"}}, "about_the_edges": "Against the vacuum beside each face. The film's own edges are its last filled and first empty levels, wherever in the film they lie.", "the_undoped_film's_own_edges_eV": {"r²SCAN+rVV10": {"top": {"ionisation_energy": 7.4, "electron_affinity": 3.22}, "bottom": {"ionisation_energy": 7.4, "electron_affinity": 3.22}, "gap": 4.18}, "one-shot HSE06": {"top": {"ionisation_energy": 8.17, "electron_affinity": 2.78}, "bottom": {"ionisation_energy": 8.17, "electron_affinity": 2.78}, "gap": 5.39}}, "about_the_sites": "Coordinations are Hoppe's effective ones, with their weighted bond lengths, and charges are Bader's.", "with_the_dopants": {"in the top layer": {"search": "PET-MAD relaxed 575 starts, of which 0 left the phase, and r²SCAN+rVV10 relaxed 3. Of PET-MAD's starts, 3 came from the forms that like dopants or hosts take. The others ended +0.08 and +0.11 eV from this one.", "r²SCAN+rVV10_change_in_the_bonds_far_from_them_A": 0.01, "that_change_in_each_layer_from_the_top_A": [0.1, 0.06, 0.02, 0.01, 0.0, 0.0], "solution_energy_eV_per_Ta": {"r²SCAN+rVV10": -0.103, "r²SCAN": -0.12, "PBEsol": -0.085, "LDA": -0.071, "one-shot HSE06": -0.1, "methods_agree_on_the_sign": "yes"}, "change_from_the_undoped_film_in_the_top's_vacuum_over_the_bottom's_eV": {"PBEsol": -0.39, "LDA": -0.39}, "the_film's_own_edges_eV": {"r²SCAN+rVV10": {"top": {"ionisation_energy": 6.93, "electron_affinity": 3.2}, "bottom": {"ionisation_energy": 7.34, "electron_affinity": 3.61}, "gap": 3.73}, "one-shot HSE06": {"top": {"ionisation_energy": 7.52, "electron_affinity": 2.76}, "bottom": {"ionisation_energy": 7.94, "electron_affinity": 3.17}, "gap": 4.77}}, "r²SCAN+rVV10_sites": [{"what": "Ta", "depth_under_the_top_layer_A": 0.2, "coordination": 5.1, "bond_A": 1.985, "bader_charge_e": 2.82}, {"what": "N", "depth_under_the_top_layer_A": 1.02, "distances_to_those_before_A": [2.0], "as": "1 N on 4 cations at 2.17 Å, -1.67 e"}]}, "in the second layer": {"search": "PET-MAD relaxed 575 starts, of which 0 left the phase, and r²SCAN+rVV10 relaxed 3. Of PET-MAD's starts, 3 came from the forms that like dopants or hosts take. The others ended +0.14 and +0.19 eV from this one.", "r²SCAN+rVV10_change_in_the_bonds_far_from_them_A": 0.01, "that_change_in_each_layer_from_the_top_A": [0.05, 0.07, 0.04, 0.01, 0.01, 0.0], "solution_energy_eV_per_Ta": {"r²SCAN+rVV10": 0.433, "r²SCAN": 0.415, "PBEsol": 0.436, "LDA": 0.47, "one-shot HSE06": 0.44, "methods_agree_on_the_sign": "yes"}, "change_from_the_undoped_film_in_the_top's_vacuum_over_the_bottom's_eV": {"PBEsol": -0.21, "LDA": -0.21}, "the_film's_own_edges_eV": {"r²SCAN+rVV10": {"top": {"ionisation_energy": 7.18, "electron_affinity": 3.21}, "bottom": {"ionisation_energy": 7.4, "electron_affinity": 3.44}, "gap": 3.96}, "one-shot HSE06": {"top": {"ionisation_energy": 7.95, "electron_affinity": 2.76}, "bottom": {"ionisation_energy": 8.17, "electron_affinity": 2.99}, "gap": 5.18}}, "r²SCAN+rVV10_sites": [{"what": "Ta", "depth_under_the_top_layer_A": 2.88, "coordination": 5.7, "bond_A": 2.024, "bader_charge_e": 2.87}, {"what": "N", "depth_under_the_top_layer_A": 3.72, "distances_to_those_before_A": [1.96], "as": "1 N on 4 cations at 2.16 Å, -1.64 e"}]}, "in the middle": {"search": "PET-MAD relaxed 576 starts, of which 0 left the phase, and r²SCAN+rVV10 relaxed 3. Of PET-MAD's starts, 4 came from the forms that like dopants or hosts take. The others ended +0.00 and +0.05 eV from this one.", "r²SCAN+rVV10_change_in_the_bonds_far_from_them_A": 0.01, "that_change_in_each_layer_from_the_top_A": [0.01, 0.03, 0.06, 0.04, 0.01, 0.01], "solution_energy_eV_per_Ta": {"r²SCAN+rVV10": 0.548, "r²SCAN": 0.536, "PBEsol": 0.541, "LDA": 0.572, "one-shot HSE06": 0.57, "methods_agree_on_the_sign": "yes"}, "change_from_the_undoped_film_in_the_top's_vacuum_over_the_bottom's_eV": {"PBEsol": -0.2, "LDA": -0.2}, "the_film's_own_edges_eV": {"r²SCAN+rVV10": {"top": {"ionisation_energy": 7.17, "electron_affinity": 3.41}, "bottom": {"ionisation_energy": 7.4, "electron_affinity": 3.64}, "gap": 3.76}, "one-shot HSE06": {"top": {"ionisation_energy": 7.88, "electron_affinity": 2.92}, "bottom": {"ionisation_energy": 8.11, "electron_affinity": 3.15}, "gap": 4.97}}, "r²SCAN+rVV10_sites": [{"what": "Ta", "depth_under_the_top_layer_A": 5.11, "coordination": 6.0, "bond_A": 2.044, "bader_charge_e": 2.87}, {"what": "N", "depth_under_the_top_layer_A": 6.37, "distances_to_those_before_A": [1.96], "as": "1 N on 4 cations at 2.16 Å, -1.63 e"}]}}, "r²SCAN+rVV10_structure_with_the_dopants_in_the_top_layer": {"cell_A": [[10.174, 0.0, 0.0], [0.0, 5.183, 0.0], [0.0, 0.0, 29.2]], "fractional_positions": {"O": "0.6862 0.7066 0.7598; 0.1748 0.6767 0.7577; 0.4562 0.1890 0.7485; 0.9743 0.1984 0.7458; 0.4251 0.7012 0.7038; 0.9309 0.6909 0.7037; 0.7313 0.2526 0.6918; 0.6970 0.7696 0.6727; 0.1890 0.7532 0.6722; 0.5067 0.3259 0.6547; 0.9998 0.3229 0.6535; 0.9555 0.8220 0.6159; 0.4556 0.8193 0.6157; 0.7720 0.2518 0.5961; 0.2748 0.2512 0.5946; 0.2272 0.7385 0.5847; 0.7273 0.7389 0.5845; 0.0450 0.1759 0.5640; 0.5451 0.1719 0.5634; 0.9970 0.6736 0.5266; 0.4966 0.6711 0.5265; 0.8154 0.2408 0.5054; 0.3153 0.2395 0.5049; 0.7686 0.7531 0.4952; 0.2686 0.7525 0.4951; 0.0866 0.3207 0.4741; 0.5872 0.3215 0.4740; 0.5390 0.8205 0.4367; 0.0391 0.8199 0.4367; 0.8559 0.2561 0.4161; 0.3559 0.2560 0.4158; 0.8108 0.7436 0.4045; 0.3108 0.7435 0.4044; 0.1267 0.1780 0.3853; 0.6269 0.1772 0.3853; 0.5815 0.6750 0.3456; 0.0816 0.6756 0.3455; 0.8898 0.2303 0.3282; 0.3898 0.2302 0.3280; 0.8544 0.7443 0.3107; 0.3544 0.7442 0.3107; 0.6569 0.2952 0.2970; 0.1569 0.2952 0.2970; 0.6248 0.8014 0.2519; 0.1247 0.8014 0.2519; 0.8983 0.2889 0.2403; 0.3983 0.2889 0.2402", "Hf": "0.3005 0.9507 0.7290; 0.8062 0.9420 0.7278; 0.5710 0.4592 0.7208; 0.3360 0.5328 0.6419; 0.8378 0.5423 0.6407; 0.1220 0.0427 0.6287; 0.6163 0.0406 0.6276; 0.8807 0.9550 0.5524; 0.3791 0.9522 0.5520; 0.1624 0.4547 0.5378; 0.6620 0.4550 0.5378; 0.9218 0.5395 0.4626; 0.4219 0.5387 0.4624; 0.7045 0.0403 0.4484; 0.2045 0.0407 0.4483; 0.9657 0.9527 0.3722; 0.4658 0.9528 0.3722; 0.7452 0.4539 0.3591; 0.2452 0.4540 0.3590; 0.0095 0.5312 0.2796; 0.5095 0.5309 0.2796; 0.7780 0.0429 0.2714; 0.2780 0.0429 0.2713", "Ta": "0.0802 0.4503 0.7168", "N": "0.2266 0.2466 0.6888"}}, "run_times": ["a crystal's r²SCAN+rVV10 relaxation in VASP, with steps from PET-MAD (12 atoms): 473 s on 16 vCPUs (AMD EPYC).", "a search of the faces with the learned potential PET-MAD, 4 runs (36 to 72 atoms): 132 to 349 s each on 16 vCPUs (AMD EPYC, Intel Xeon).", "a film's r²SCAN+rVV10 relaxation in VASP, with steps from PET-MAD, 13 runs (36 to 72 atoms): 607 to 1,335 s each on 16 vCPUs (AMD EPYC, Intel Xeon).", "a search of the dopants' sites with the learned potential PET-MAD, 12 runs (72 atoms): 142 to 265 s each on 32 vCPUs (AMD EPYC, Intel Xeon).", "a search of the dopants' sites with the learned potential PET-MAD, 8 runs (72 atoms): 14 to 60 s each on 8 vCPUs (AMD EPYC, Intel Xeon).", "a film's single points in VASP, in r²SCAN+rVV10, r²SCAN, PBEsol and the LDA, with Bader's charges by critic2, 4 runs (72 atoms): 1,027 to 2,058 s each on 16 vCPUs (AMD EPYC, Intel Xeon).", "a film's one-shot HSE06 single point in VASP, after one in r²SCAN+rVV10, 4 runs (72 atoms): 791 to 994 s each on 16 vCPUs (AMD EPYC, Intel Xeon).", "a crystal's single points in VASP, in r²SCAN+rVV10, r²SCAN, PBEsol and the LDA, with Bader's charges by critic2, 2 runs (12 to 24 atoms): 302 to 471 s each on 8 vCPUs (AMD EPYC).", "a crystal's one-shot HSE06 single point in VASP, after one in r²SCAN+rVV10 (24 atoms): 163 s on 16 vCPUs (AMD EPYC).", "a crystal's r²SCAN+rVV10 relaxation in VASP, with steps from PET-MAD (12 atoms): 499 s on 8 vCPUs (AMD EPYC).", "a crystal's one-shot HSE06 single point in VASP, after one in r²SCAN+rVV10, 2 runs (12 atoms): 135 to 154 s each on 8 vCPUs (AMD EPYC).", "a crystal's single points in VASP, in r²SCAN+rVV10, r²SCAN, PBEsol and the LDA, with Bader's charges by critic2 (12 atoms): 176 s on 16 vCPUs (AMD EPYC)."]}